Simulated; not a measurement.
{"formula": "CrFeB2", "space_group": "Pmc2_1", "property": "orbital make-up of the electronic states", "method": {"name": "r²SCAN, with Löwdin's projections of the states", "program": "our DFT code", "known_error": "In our tests on 61 crystals, our DFT code and VASP agreed within 0.05 eV on a centre and 1 point on a share nine times in ten, but another choice of orbitals often changes a share by 10 to 60% of itself, and typically moves a centre by 0.1 eV, or by 0.3 for an early metal's d and 0.7 for a metal's p."}, "notes": ["Our DFT code projects the states on free atoms' orbitals, made orthogonal by Löwdin's method, and our own script averages over energy, so counts and shares are approximate.", "A shell's centre is the mean energy of the middle 80% of its filled states, over all its element's atoms, and its marks are the means around their 10% and 90% points. Its count includes its share of the bonds, so a formally empty shell has one too.", "Energies are from the Fermi level, and states are counted down to −12 eV, or −17 for Cr 3d and B 2p. A shell may have gaps between its marks, so its centre is a mean and needn't be a level. Weight in a distant band can pull a mark far out, and the centre too.", "Densities of states are of both spins, and are converged to about 5%, except beside narrow peaks and in dips. Those at the Fermi level are averaged over about 0.1 eV, so beside a steep edge they take in its tail.", "The rest of the states lies in shells that aren't named, such as most elements' outer s, or in no orbital, as between the atoms. Most metals' empty p shells aren't projected on, so their neighbours' counts and shares take in part of that weight.", "The remaining notes are on the crystal's structure and ground state.", "The crystal lies 13 meV per atom above another structure of this formula, one from Alexandria in space group Amm2.", "r²SCAN puts the magnetic metals Cr, Fe and Co too low in energy beside many of their compounds, so one that has been made can seem unstable, most of all where that element is among its competing phases.", "r²SCAN can give a metal moments that are too large, or that the real one lacks, and can choose the wrong order."], "values": {"filled_shells": {"Cr 3d": {"electrons_per_atom": 5.2, "centre_eV": -2.66, "lower_mark_eV": -6.5, "upper_mark_eV": -0.4}, "Fe 3d": {"electrons_per_atom": 6.7, "centre_eV": -3.05, "lower_mark_eV": -5.7, "upper_mark_eV": -1.0}, "B 2p": {"electrons_per_atom": 2.6, "centre_eV": -5.36, "lower_mark_eV": -9.8, "upper_mark_eV": -2.4}}, "states_at_the_fermi_level_per_eV_per_atom": 0.42, "mean_states_per_eV_per_atom_in_ranges_from_the_fermi_level": {"−1.5 to 0 eV": 0.52, "−0.3 to 0 eV": 0.53, "0 to 0.3 eV": 0.37, "0 to 1.5 eV": 0.57}, "shares_at_the_fermi_level_percent": {"Cr 3d": 57, "Fe 3d": 31, "B 2p": 9, "the rest": 3}, "states_at_the_fermi_level_per_eV_per_atom_of_its_element": {"Cr 3d": 0.96, "Fe 3d": 0.53, "B 2p": 0.079}}, "structure": {"cell": {"a": 2.952, "b": 4.126, "c": 5.481}, "sites": [["Cr", "2a", 0, 0.1251, 0], ["Fe", "2b", 0.5, 0.3714, 0.3499], ["B", "2a", 0, 0.3652, 0.6418], ["B", "2b", 0.5, 0.1382, 0.7091]], "relaxed_in": "r²SCAN", "starting_structure": "a calculated one from the Materials Project"}, "ground_state": {"method": "r²SCAN", "program": "our DFT code", "energy_above_hull_meV_per_atom": 13, "magnetic_order": "ferromagnetic"}, "notes_on_the_results": {"notes": ["Within 1.5 eV of the Fermi level the density of states, per eV and atom and averaged over about 0.1 eV, is highest (0.74) at +1.20 eV. Within 1.5 eV of the Fermi level it is lowest (0.36) at +0.15 eV."]}, "run_times": {"this_property": ["Our DFT code, r²SCAN single point with density of states (8 atoms, 756 k-points, 4,224-point k-mesh for the density of states, spin-polarised): 45 s on 16 vCPUs (AMD EPYC)."]}}